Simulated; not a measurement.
{"formula": "Sm2Pt3Ge5", "space_group": "Ibam", "property": "relaxed structure and formation energy", "method": {"name": "r²SCAN", "program": "our DFT code", "known_error": "On compounds of trivalent lanthanides with 4f in the core in our tests, it missed measured volumes by 1.5% and five formation enthalpies by 0.1 eV per atom on average. Its competing phases and elements may have used any of our builds. Put on one zero, their energies agreed within 0.13 meV per atom in nine of ten, but about one magnetic run in fifty ended in another state."}, "notes": ["A learned potential took the relaxation's first steps, and DFT finished it. No distortion of lower symmetry was looked for, except any that an order of spins or orbitals brings, so the crystal may be unstable against one.", "The values with spin–orbit coupling rest on a further run, with no atom moved. All the others leave it out. In our tests on six compounds, our DFT code and VASP differed by 0.01 eV per atom on average in the coupling's effect on the formation energy. The coupling's change in the states at the Fermi level is from a coarse mesh of k-points, which in our tests left it up to 0.06 per eV per atom off.", "The hull is built from a list of measured and predicted phases of these elements, in the same method. Most of those were relaxed by a learned potential and then loosely by DFT, which in a few left the potential's cell as it was.", "The states at the Fermi level are averaged over about 0.1 eV.", "A label such as Pt1 counts that element's sites, in the structure's order.", "The formation energy is relative to rhombohedral Sm, fcc Pt and diamond Ge.", "Our list of phases has no other structure of this formula, so none was compared.", "Sm is calculated as trivalent, with its 4f electrons held in the core, so their moment and levels are left out. Its PAW file is pslibrary's, regenerated with an added f projector that was set by agreement with VASP.", "Holding 4f in the core leaves false steps in formation energy from one lanthanide to the next. The energy above the hull mostly cancels these steps. A frozen 4f shell overstates the lanthanides' contraction.", "Its values with spin–orbit coupling are our DFT code's without it, plus the changes that VASP finds in r²SCAN, since our DFT code can't add it with our PAW files that hold 4f electrons in the core."], "structure": {"cell": {"a": 10.188, "b": 11.77, "c": 6.302}, "sites": [["Sm", "8j", 0.228, 0.3689, 0], ["Pt", "4a", 0, 0, 0.25], ["Pt", "8j", 0.1102, 0.6389, 0], ["Ge", "4b", 0.5, 0, 0.25], ["Ge", "8g", 0, 0.2271, 0.25], ["Ge", "8j", 0.1544, 0.1055, 0]], "relaxed_in": "r²SCAN", "before_relaxation": {"source": "a calculated one from the Materials Project", "space_group": "Ibam", "cell": {"a": 10.272, "b": 11.885, "c": 6.322}, "sites": [["Sm", "8j", 0.2295, 0.3692, 0], ["Pt", "4a", 0, 0, 0.25], ["Pt", "8j", 0.1112, 0.6387, 0], ["Ge", "4b", 0.5, 0, 0.25], ["Ge", "8g", 0, 0.2279, 0.25], ["Ge", "8j", 0.1549, 0.1049, 0]]}}, "values": {"formation_energy_eV_per_atom": -0.87, "energy_above_hull_meV_per_atom": 20, "band_gap_eV": 0.0, "states_at_fermi_level_per_eV_per_atom": 0.25, "unenhanced_sommerfeld_coefficient_mJ_per_K2_per_mol_of_atoms": 0.59, "density_g_per_cm3": 10.98, "volume_Å3_per_atom": 18.89, "magnetic_order_without_4f_moments": "none", "formation_energy_with_spin_orbit_eV_per_atom": -0.848, "band_gap_with_spin_orbit_eV": 0.0, "states_at_fermi_level_with_spin_orbit_per_eV_per_atom": 0.23, "dimensions_of_bonding": 3, "is_polar": false, "nearest_neighbours_Å": {"Pt–Ge": 2.43, "Sm–Ge": 3.03}, "neighbours": {"Sm": "10 Ge at 3.03 to 3.38 Å and 7 Pt at 3.17 to 3.54 Å", "Pt1": "6 Ge (4 at 2.55 and 2 at 2.67 Å), 2 Pt at 3.15 Å and 4 Sm at 3.54 Å", "Pt2": "5 Ge (1 at 2.43, 2 at 2.50 and 2 at 2.53 Å) and 5 Sm at 3.17 to 3.45 Å", "Ge1": "4 Pt at 2.53 Å, 4 Ge (2 at 3.15 and 2 at 3.21 Å) and 4 Sm at 3.20 Å", "Ge2": "3 Pt (2 at 2.50 and 1 at 2.67 Å), 2 Ge at 2.65 Å and 4 Sm (2 at 3.26 and 2 at 3.38 Å) [3 more Ge at 3.15 to 3.21 Å]", "Ge3": "3 Pt (1 at 2.43 and 2 at 2.55 Å), 2 Ge at 2.65 Å and 4 Sm (1 at 3.03, 1 at 3.19 and 2 at 3.38 Å)"}, "lowest_mixture_of_other_formulas": [{"formula": "Sm3Pt4Ge6", "space_group": "Pnma", "share_of_atoms": 0.65, "formation_energy_eV_per_atom": -0.986, "structure_is_from": "the Materials Project"}, {"formula": "SmPt2Ge2", "space_group": "P2_1/c", "share_of_atoms": 0.25, "formation_energy_eV_per_atom": -0.997, "structure_is_by_analogy": true}, {"formula": "Ge", "share_of_atoms": 0.1}], "energy_above_that_mixture_meV_per_atom": 20}, "notes_on_the_results": {"notes": ["The relaxed crystal is itself among the listed phases, one from the Materials Project, and the Materials Project or the COD lists a sample in its space group.", "No lower state came from starting with parallel spins.", "It has no gap, as the valence and conduction bands overlap, by at least 0.67 eV.", "In VASP's r²SCAN it has no gap with spin–orbit coupling, as the valence and conduction bands overlap by at least 0.62 eV. Without it there is none, as they overlap by at least 0.67 eV. The two overlaps come from different k-points, so a change in them needn't all be the coupling's."]}, "run_times": {"relaxation_and_ground_state": ["The learned potential PET-OMat, first guess at the structure, which DFT may not use (20 atoms): 7 s on 4 vCPUs (Intel Xeon).", "Our DFT code, r²SCAN single point, 5 runs (20 atoms): from 23 s (96 k-points, spin-polarised, light settings) to 51 s (288 k-points) on 4 vCPUs, summing to 2.8 min.", "Our DFT code, r²SCAN relaxation (20 atoms, 96 k-points, 5 steps): 45 s on 4 vCPUs (Intel Xeon Platinum 8488C).", "Our DFT code, r²SCAN single point with band energies, 3 runs (20 atoms, 144 k-points): from 30 s (bands at 32 k-points) to 60 s (bands at 122 k-points) on 4 vCPUs (Intel Xeon 6975P-C), summing to 2.1 min."]}}